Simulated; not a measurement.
{"formula": "RuSb2", "space_group": "Pnnm", "property": "relaxed structure and ground state", "method": {"name": "AM05", "program": "VASP 6.6.1", "in_general": "The crystal is relaxed with density functional theory in VASP, a plane-wave PAW code, using AM05, a GGA functional, with spin. DFT starts from a learned potential's guess (PET-MAD or PET-OMat) where that lies near the starting structure, and from the starting structure too where the guess goes far. A few collinear magnetic orders are tried wherever a moment survives, and the relaxation keeps the starting symmetry unless such an order lowers it. All this is at 0 K, for perfectly ordered crystals, without zero-point energy, spin–orbit coupling, a Hubbard U or long-range dispersion forces. VASP gives the energies, forces and stresses, and our own optimiser moves the atoms and the cell, with the stress corrected for the finite cutoff."}, "structure": {"cell": {"a": 5.954, "b": 6.655, "c": 3.167}, "sites": [["Ru", "2a", 0, 0, 0], ["Sb", "4g", 0.1821, 0.3572, 0]], "relaxed_in": "AM05", "starting_structure": "a measured one from the Crystallography Open Database", "before_relaxation": {"space_group": "Pnnm", "cell": {"a": 5.951, "b": 6.674, "c": 3.179}, "sites": [["Ru", "2a", 0, 0, 0], ["Sb", "4g", 0.1812, 0.359, 0]]}}, "values": {"volume_Å3_per_atom": 20.91, "density_g_per_cm3": 9.12, "formation_energy_eV_per_atom": -0.249, "band_gap_eV": 0.0, "magnetic_order": "none"}, "measured": ["Measured at an unlisted temperature: a = 5.951 Å, b = 6.674 Å and c = 3.179 Å (Acta Chemica Scandinavica A 31, 253, 1977; COD 9009915). The relaxed volume is 0.6% smaller. In the measured cell, the relaxed fractional coordinates put every atom within 0.02 Å of its measured place."], "notes_on_the_results": {"notes": ["Relaxed RuSb₂: space group Pnnm, 6 atoms in the primitive cell, 20.91 Å³ per atom, 9.12 g/cm³", "Neighbours: Ru has 6 Sb (2 at 2.61 and 4 at 2.64 Å) and 2 Ru at 3.17 Å. Sb has 3 Ru (1 at 2.61 and 2 at 2.64 Å) and 3 Sb (1 at 2.88 and 2 at 3.17 Å).", "Formation energy: −0.249 eV per atom, from hcp Ru (space group P6_3/mmc) and rhombohedral Sb (space group R-3m).", "Magnetism: no moments. No lower state came from starting with parallel spins.", "Band gap (AM05): none, or under 0.05 eV, as the valence and conduction bands touch or nearly do. The density of states at the Fermi level, averaged over about 0.1 eV, is 0.04 per eV per atom."]}, "run_times": {"this_calculation": ["VASP, AM05 single point, 5 runs (6 atoms): from 30 s (192 k-points) to 65 s (360 k-points) on 16 vCPUs, summing to 3.6 min.", "The learned potential PET-OMat, finite-difference Hessian to precondition DFT's relaxation (6 atoms): 8 s on 4 vCPUs (AMD EPYC).", "VASP, AM05 relaxation (6 atoms, 72 k-points, 4 steps): 82 s on 16 vCPUs (Intel Xeon).", "VASP, AM05 single point with band energies (6 atoms, 200 k-points, bands at 710 k-points): 4.6 min on 16 vCPUs (AMD EPYC).", "Together these used 2.6 vCPU-hours."]}}